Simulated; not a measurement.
{"formula": "CaAtF", "space_group": "P4/nmm", "property": "effective masses", "method": {"name": "r²SCAN+rVV10 without spin–orbit coupling or phonons, as the bare bands' conductivity masses, averaged over each edge's carriers at 300 K", "program": "The DFT code and BoltzTraP2 26.3.1", "known_error": "Without spin–orbit coupling, masses in compounds of Tl, Pb, Bi, Po or At can be far off, and in our tests on two lead chalcogenides were about four times the measured ones or more."}, "notes": ["A carrier's mass is the harmonic mean over directions.", "The distance to the next band is the least at one k-point, among the states within 0.1 eV of the edge.", "Spin–orbit coupling on its heavy atoms can change the masses markedly.", "Values are capped at 50 mₑ. A heavier mass is only rough, and the interpolation's noise can make it far too light.", "Coordinates of k are in the reciprocal axes of the conventional cell.", "The remaining notes are on the crystal's structure and ground state.", "Nearly all the compounds of At from which the hull is built are copies of like elements' compounds, so a missing competing phase is likelier than usual.", "Spin–orbit coupling, left out unless a result names it, is strong in At. In our r²SCAN tests it raised four astatides' formation energies by 0.2 eV per At atom, lowered KAtF₄'s by as much, and narrowed the astatides' gaps by up to 0.9 eV.", "The gap in r²SCAN+rVV10 is typically 20 to 30% too narrow, by our tests.", "With spin–orbit coupling a gap in r²SCAN+rVV10 is usually too narrow, so it needn't be nearer the real one than the gap without."], "caution": "Some of these results are doubtful; see the notes after them.", "values": {"electron_mass_mₑ": 0.26, "electron_masses_by_direction_mₑ": {"in the ab plane": 0.24, "along c": 0.31}, "electron_density_of_states_mass_mₑ": 0.26, "effective_density_of_conduction_states_at_300_K_per_cm3": 3.4e+18, "conduction_bottom_at": "Γ", "distance_to_the_next_conduction_band_eV": 0.11, "hole_mass_mₑ": 0.68, "hole_masses_by_direction_mₑ": {"in the ab plane": 0.45, "along c": "over 50"}, "hole_density_of_states_mass_mₑ": 6.1, "effective_density_of_valence_states_at_300_K_per_cm3": 3.8e+20, "valence_top_at": "near k = (0.4, 0, 0)", "distance_to_the_next_valence_band_eV": 0.0}, "structure": {"origin_choice": 2, "cell": {"a": 4.047, "c": 9.273}, "sites": [["Ca", "2c", 0.25, 0.25, 0.1316], ["At", "2c", 0.25, 0.25, 0.6787], ["F", "2a", 0.75, 0.25, 0]], "relaxed_in": "r²SCAN+rVV10", "starting_structure": "a guess, made by putting other elements into another crystal's structure, with its cell estimated from like compounds, by learned potentials and a fit to DFT's volumes"}, "ground_state": {"method": "r²SCAN+rVV10", "program": "dft", "energy_above_hull_meV_per_atom": 0, "magnetic_order": "none"}, "notes_on_the_results": {"notes": ["Holes, whose edge lies at a point near k = (0.4, 0, 0): 0.45 mₑ in the ab plane and 460 along c, with a harmonic mean of 0.68. Their density-of-states mass, with all bands and valleys, is 6.14 mₑ. At the edge's own wavevector, the next band lies 0.12 eV lower. Among the states within 0.1 eV of the edge, that vertical distance falls to zero.", "With spin–orbit coupling the valence top is at Γ, so the holes' masses may differ from these."]}, "run_times": {"this_property": ["r²SCAN+rVV10 single point with band energies, 2 runs (6 atoms, 64 k-points): 13 s (bands at 1 k-point) and 21 s (bands at 50 k-points) on 4 vCPUs (Intel Xeon).", "r²SCAN+rVV10 single point with band energies, 5 runs (6 atoms, 64 k-points): from 11 s (bands at 177 k-points) to 15 s (bands at 250 k-points) on 16 vCPUs (Intel Xeon), summing to 65 s.", "BoltzTraP2, band interpolation and Boltzmann transport (6 atoms, 6 bands, 690 irreducible k-points): 18 s on 4 vCPUs (AMD EPYC).", "Together these used 21 vCPU-minutes."]}}